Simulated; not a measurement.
{"material": "Ruddlesden–Popper Sr₃Ti₂O₇ with 2 La for Sr and 2 Al for Ti in 2 formula units, in the lowest arrangement found, stress-free", "wanted": "its permittivity, soft modes and gap, as a capacitor's dielectric", "series": ["Ruddlesden–Popper Sr₃Ti₂O₇ with n times 1 La for Sr and 1 Al for Ti, in the lowest arrangement found, stress-free: the share changes", "Ruddlesden–Popper Sr₃Ti₂O₇ with 2 La for Sr and 2 M for Ti in 2 formula units, in the lowest arrangement found, stress-free: M changes", "Ruddlesden–Popper Sr₃Ti₂O₇ with 2 La for Sr in 2 formula units, made neutral, in the lowest arrangement found, stress-free: what makes it neutral changes"], "method": "Plane-wave PAW DFT in VASP 6.6.1 (a patched build, r10), at 0 K and without spin, in a neutral periodic cell, Sr₄La₂Ti₂Al₂O₁₄. It has a cutoff of 600 eV, mostly the GW potentials, a correction for Pulay stress, and 16 k-points, moved a quarter of a step off Γ. The learned potential PET-MAD relaxed all 27 distinct arrangements of the added and missing atoms. It then searched for distortions from 201 shaken starts, and PBEsol relaxed its lowest 6 minima and went on from the lowest. The arrangements had two searches, of which the second and longer favoured symmetric ones, and replaced the first only if PBEsol put it 3 meV per formula unit lower. As the cell repeats, its added La and Al atoms form endless sheets of sites under 4 Å apart. Each functional relaxed the atoms and the lattice itself, and went on downhill wherever a vibration at Γ was unstable, alone or with a strain, whose stiffness was taken from the learned potential. So only distortions with this cell's period were tried. Force constants are by central differences: along all 69 directions in PBEsol, and along the soft and polar ones (15 in r²SCAN+rVV10 and 15 in the LDA) in the others, with PBEsol's between the rest. Optical permittivities and Born charges are by perturbation theory, which VASP doesn't have for meta-GGAs. So each permittivity that is labelled r²SCAN+rVV10 has that functional's structure and forces, but PBEsol's optical part and Born charges on that structure. For fields of 1 MV/cm, the atoms are relaxed at fixed strain under the field's forces on their zero-field Born charges, with the symmetry that the field leaves. Gaps are on a finer mesh through Γ. A hybrid's is for the r²SCAN+rVV10 structure, as PBEsol's gap there plus the hybrid's change from it on a coarse mesh. The dielectric-dependent hybrid is PBE0 with its share of exact exchange set to 1 over PBEsol's mean optical permittivity there.", "definitions": "Permittivities are relative and at fixed strain, for one domain with classical ions at 0 K, and have no part from moving walls, hopping defects or carriers. a, b and c are the conventional axes of the ideal Ruddlesden–Popper structure, as this cell deforms them. Where it shears them, values along a, b and c are along the three perpendicular directions that lie nearest to them. A mean is a third of the trace. A numerical range is for every force constant being 0.1 eV/Å² stiffer or softer, and a permittivity is given as over a value where a direction that carries a dipole is too flat to resolve. The permittivity between two fields is the change in electric displacement over the change in field, each applied to the relaxed cell. An axis's soft mode is the lowest transverse vibration that gives at least a tenth of the ions' permittivity along it, or else the one that gives most. Where several give about a tenth, a slight change in the forces can change which that is. A negative frequency is an imaginary one. A polar distortion is one that allows a polarisation which the ions on their ideal sites wouldn't, and may be only a dopant's off-centring. Shifts are from the nearest ideal sites, less the anions' mean shift. Their polarisation has no part from the electrons, and includes that of the atoms that move around a dopant or vacancy, which isn't ferroelectricity. Space groups hold within 0.012 Å, and coordinations are Hoppe's effective ones. A cell's framework is the bonds of the cations on Ti's sites, up to 1.3 times each one's mean length. The cell counts as its phase while it keeps most of the ideal framework's bonds, gains few others, and keeps roughly its shape, so it may be tilted, distorted, or rebuilt around a dopant.", "known_errors": ["Against measurements, where the first method is judged by marks that were set beforehand. In these checks alone, a cell with any polar distortion counts as having a 1/ε of 0, since none of the measured crystals is ferroelectric.", "1/ε of titanates and KTaO₃ at room temperature, in r²SCAN+rVV10, PBEsol and the LDA: 5 values are off by a mean 46%, 61% and 32%, or with signs −43%, −61% and −12% (mark 20%). That misses. Scored again afterwards, with each polar cell's own permittivity: 5 values are off by a mean 36%, 42% and 32%, or with signs −33%, −41% and −12%.", "1/ε of rutile, titanates and BaZrO₃ under 50 K, in r²SCAN+rVV10, PBEsol and the LDA: 6 values are off by a mean 32%, 49% and 31%, or with signs −27%, −49% and −2.7% (mark 20%). That misses.", "1/ε between undoped oxides or their axes, in r²SCAN+rVV10, PBEsol and the LDA: 20 changes are off by 23%, 24% and 26% of their mean size (mark 50%); the sign is right in 20, 20 and 20 of 20 (mark 80%). That passes. Scored again afterwards, with each polar cell's own permittivity: 20 changes are off by 24%, 26% and 26% of their mean size; the sign is right in 20, 19 and 20 of 20.", "1/ε with doping or alloying, in rutile, perovskites and MgO, where Al in rutile has only a sign, in r²SCAN+rVV10, PBEsol and the LDA: 7 changes are off by 132%, 122% and 136% of their mean size (mark 50%); the sign is right in 8, 5 and 7 of 10 (mark 80%). That misses. Scored again afterwards, with each polar cell's own permittivity: 7 changes are off by 62%, 72% and 63% of their mean size; the sign is right in 8, 6 and 7 of 10.", "Whether a crystal, alloy or strained film is ferroelectric when cold, in r²SCAN+rVV10, PBEsol and the LDA: it's right in 17, 15 and 17 of 19 (mark 80%). That passes.", "SrTiO₃'s permittivity between ±1 MV/cm at room temperature, from a fit that is probably extrapolated, and which of two directions in rutile a field lowers more, in r²SCAN+rVV10, PBEsol and the LDA: 1 value is off by 39%, 54% and 17%, or with signs 39%, 54% and 17% (mark 30%); the sign is right in 1, 1 and 1 of 1 (mark 100%). That misses.", "Undoped oxides' soft modes at room temperature, in r²SCAN+rVV10, PBEsol and the LDA: 11 values are off by a mean 17%, 27% and 15%, or with signs −14%, −27% and −9% (mark 15%). That misses.", "Undoped oxides' lattice constants at room temperature, in r²SCAN+rVV10, PBEsol and the LDA: 12 values are off by a mean 0.2%, 0.3% and 1.2%, or with signs −0.2%, −0.3% and −1.2% (mark 0.5%). That passes.", "Undoped oxides' optical permittivity, which for the first method is PBEsol's on its structure, in r²SCAN+rVV10, PBEsol and the LDA: 7 values are off by a mean 15%, 16% and 15%, or with signs 15%, 16% and 15% (mark 10%). That misses.", "Undoped oxides' gaps, mostly optical ones, in HSE06, the dielectric-dependent hybrid, r²SCAN+rVV10, PBEsol and the LDA: 18 values are off by a mean 8%, 6%, 29%, 42% and 40%, or with signs −2.6%, 3.0%, −29%, −42% and −40% (mark 10%); 11 changes are off by 38%, 20%, 38%, 48% and 43% of their mean size (mark 50%); the sign is right in 10, 11, 10, 9 and 10 of 11 (mark 80%). That passes.", "A ferroelectric cell's permittivity is that of one frozen domain. So a dopant or strain that makes it more polar can lower it here, and yet raise it at room temperature, by bringing the Curie point nearer. No such permittivity has a check against measurements.", "A finer k-mesh moved a soft mode's force constant by up to 0.1 eV/Å² in rutile, anatase and SrTiO₃, which is about 3% of a permittivity of 100, and 30% of one of 1,000. Equivalent axes can differ by as much. Four cases were repeated whole on finer meshes, which moved their gaps by under 1%.", "In the first 63 repeats in Quantum ESPRESSO, with other potentials, PBEsol's 1/ε differed by a median 3%. Soft crystals differed more: KTaO₃'s permittivity was about 330 here and 2,500 there, and BaO's 109 and 75.", "A doped cell is one arrangement, and not an average over them. So the arrangement, and the cell's shape, can decide the sign of a change, and of a trend with the share.", "The learned potential slightly favours polar forms. Of the first 135 cells that were searched again from another seed, two ended lower, by 1 and 4 meV per formula unit. "], "doubts": ["Some of these results are doubtful; see the notes after them."], "static_permittivity_along_a_b_c": {"r²SCAN+rVV10": [30.8, 30.8, 18.6], "PBEsol": [35.3, 35.3, 19.9], "LDA": [31.7, 31.7, 18.8]}, "mean_static_permittivity": {"r²SCAN+rVV10": 26.8, "PBEsol": 30.2, "LDA": 27.4}, "principal_static_permittivities": {"r²SCAN+rVV10": [18.6, 30.6, 31.1], "PBEsol": [19.9, 34.2, 36.4], "LDA": [18.8, 31.4, 32.1]}, "optical_permittivity_along_a_b_c": {"PBEsol on the r²SCAN+rVV10 structure": [4.88, 4.88, 4.68], "PBEsol": [4.86, 4.86, 4.68], "LDA": [4.86, 4.86, 4.69]}, "along b (the most polarisable axis in PBEsol)": {"static_permittivity's_numerical_range": {"r²SCAN+rVV10": [30.3, 31.5], "PBEsol": [34.5, 36.2], "LDA": [31.1, 32.4]}, "permittivity_between_fields_of_±1_MV_per_cm": {"r²SCAN+rVV10": 30.9, "PBEsol": 35.4, "LDA": 31.8}, "polarisation_gained_in_each_field_uC_per_cm2": {"r²SCAN+rVV10": [2.65, 2.65], "PBEsol": [3.04, 3.04], "LDA": [2.72, 2.72]}, "energy_stored_in_each_field_J_per_cm3": {"r²SCAN+rVV10": [1.32, 1.32], "PBEsol": [1.52, 1.52], "LDA": [1.37, 1.37]}}, "soft_mode_along_a_b_c_per_cm": {"r²SCAN+rVV10": [165, 165, 207], "PBEsol": [152, 152, 197], "LDA": [161, 161, 209]}, "its_share_of_the_ions'_permittivity": {"r²SCAN+rVV10": [0.28, 0.28, 0.47], "PBEsol": [0.28, 0.28, 0.48], "LDA": [0.28, 0.28, 0.49]}, "the_cell's_lowest_and_highest_optical_vibration_per_cm": {"PBEsol": [-13, 793]}, "gap_eV": {"r²SCAN+rVV10": 3.37, "PBEsol": 2.98, "LDA": 2.99, "HSE06": 4.61, "dielectric-dependent hybrid": 4.96}, "dielectric-dependent_hybrid's_share_of_exact_exchange": 0.208, "space_group": {"r²SCAN+rVV10": "Cmcm", "PBEsol": "P2_1/m", "LDA": "Cmcm"}, "a_b_c_A": {"r²SCAN+rVV10": [3.82, 3.82, 20.22], "PBEsol": [3.817, 3.817, 20.146], "LDA": [3.782, 3.782, 19.968]}, "angles_deg": {"r²SCAN+rVV10": [90.0, 90.0, 90.0], "PBEsol": [90.0, 90.0, 90.0], "LDA": [90.0, 90.0, 90.0]}, "volume_per_formula_unit_A3": {"r²SCAN+rVV10": 147.51, "PBEsol": 146.76, "LDA": 142.79}, "mean_polar_shift_of_Ti_along_a_b_c_A": {"r²SCAN+rVV10": [0.0, 0.0, 0.0], "PBEsol": [0.0, 0.0, 0.0], "LDA": [0.0, 0.0, 0.0]}, "mean_angle_at_the_anions_that_join_octahedra_deg": {"r²SCAN+rVV10": 174.2, "PBEsol": 173.3, "LDA": 174.1}, "saddles_that_it_left": {"PBEsol": ["Cmcm, with a vibration of 30i per cm, for a gain of 0.24 meV per formula unit"]}, "what_explains_them_in_r²SCAN+rVV10": {"by_element": {"Sr": {"mean_bond_A": 2.656, "shortest_bond_A": 2.463, "coordination": 8.8, "largest_shift_A": 0.05, "mean_PBEsol_born_charge_along_a_b_c_e": [2.41, 2.41, 2.95]}, "La": {"mean_bond_A": 2.679, "shortest_bond_A": 2.664, "coordination": 12.0, "largest_shift_A": 0.01, "mean_PBEsol_born_charge_along_a_b_c_e": [4.47, 4.47, 3.57]}, "Al": {"mean_bond_A": 1.901, "shortest_bond_A": 1.892, "coordination": 6.0, "largest_shift_A": 0.05, "mean_PBEsol_born_charge_along_a_b_c_e": [3.76, 3.76, 3.13]}, "Ti": {"mean_bond_A": 1.944, "shortest_bond_A": 1.923, "coordination": 6.0, "largest_shift_A": 0.05, "mean_PBEsol_born_charge_along_a_b_c_e": [5.32, 5.32, 4.94]}, "O": {"largest_shift_A": 0.07, "mean_PBEsol_born_charge_along_a_b_c_e": [-2.63, -2.63, -2.51]}}, "framework's_bonds": {"ideal": 24, "lost": 0, "new": 0}, "valence_edge": {"over_the_mean_potential_at_the_oxygen_cores_eV": 121.94, "elements'_shares": {"O": 0.96}}, "conduction_edge": {"over_the_mean_potential_at_the_oxygen_cores_eV": 125.31, "elements'_shares": {"Ti": 0.85, "La": 0.07, "O": 0.06}}}, "changes": {"from": "Ruddlesden–Popper Sr₃Ti₂O₇, stress-free", "1000 over the mean static permittivity": {"r²SCAN+rVV10": 27.4, "PBEsol": 25.9, "LDA": 25.3, "methods_agree_on_the_sign": "yes"}, "the permittivity between fields of ±1 MV/cm along the most polarisable axis": {"r²SCAN+rVV10": -82.1, "PBEsol": -100.6, "LDA": -74.2, "methods_agree_on_the_sign": "yes"}, "the gap, in eV": {"r²SCAN+rVV10": 1.02, "PBEsol": 1.06, "LDA": 1.08, "HSE06": 1.14, "dielectric-dependent hybrid": 1.35, "methods_agree_on_the_sign": "yes"}}, "r²SCAN+rVV10_structure": {"cell_A": [[3.819, 3.819, 0.0], [3.82, -3.82, 0.0], [-1.91, -1.91, -10.11]], "fractional_positions": {"Sr": "0.1862 0.5000 0.3725; 0.6839 0.0000 0.3677; 0.3138 0.0000 0.6275; 0.8161 0.5000 0.6323", "La": "0.0004 0.5000 0.0007; 0.4996 0.0000 0.9993", "Al": "0.4017 0.5000 0.8034; 0.0983 0.0000 0.1966", "Ti": "0.9019 0.0000 0.8039; 0.5981 0.5000 0.1961", "O": "0.1606 0.2530 0.8156; 0.1606 0.7470 0.8156; 0.3080 0.5000 0.6161; 0.3394 0.2470 0.1844; 0.6550 0.2530 0.8156; 0.1920 0.0000 0.3839; 0.8068 0.0000 0.6137; 0.0016 0.0000 0.0033; 0.3394 0.7530 0.1844; 0.6550 0.7470 0.8156; 0.8450 0.7530 0.1844; 0.8450 0.2470 0.1844; 0.6932 0.5000 0.3863; 0.4984 0.5000 0.9967"}}, "notes_on_the_results": {"doubts": ["In PBEsol a vibration is so flat that the space group, and the directions of any tilts or polarisation, aren't settled."]}, "run_times": ["a search with the learned potential PET-MAD (24 atoms): 86 s on 16 vCPUs (Intel Xeon).", "a search with the learned potential PET-MAD (24 atoms): 181 s on 32 vCPUs (AMD EPYC).", "PBEsol relaxation in VASP, 8 runs (24 atoms): 197 to 626 s each on 16 vCPUs (AMD EPYC, Intel Xeon).", "PBEsol forces on displaced atoms in VASP, 8 runs (24 atoms): 431 to 1,048 s each on 16 vCPUs (AMD EPYC, Intel Xeon).", "r²SCAN+rVV10 relaxation in VASP (24 atoms): 2,183 s on 16 vCPUs (AMD EPYC).", "PBEsol permittivity and Born charges by perturbation theory in VASP, 2 runs (24 atoms): 1,165 to 1,682 s each on 16 vCPUs (AMD EPYC, Intel Xeon).", "r²SCAN+rVV10 forces on displaced atoms in VASP, 4 runs (24 atoms): 656 to 884 s each on 16 vCPUs (AMD EPYC, Intel Xeon).", "r²SCAN+rVV10 relaxation under constant forces in VASP (24 atoms): 1,657 s on 16 vCPUs (AMD EPYC).", "r²SCAN+rVV10 levels on a fine mesh in VASP (24 atoms): 321 s on 16 vCPUs (AMD EPYC).", "PBEsol relaxation under constant forces in VASP (24 atoms): 383 s on 16 vCPUs (AMD EPYC).", "PBEsol levels on a fine mesh in VASP, 2 runs (24 atoms): 163 to 164 s each on 16 vCPUs (AMD EPYC).", "LDA relaxation in VASP (24 atoms): 381 s on 16 vCPUs (AMD EPYC).", "LDA forces on displaced atoms in VASP, 2 runs (24 atoms): 251 to 821 s each on 16 vCPUs (AMD EPYC).", "LDA permittivity and Born charges by perturbation theory in VASP (24 atoms): 1,161 s on 16 vCPUs (AMD EPYC).", "LDA relaxation under constant forces in VASP (24 atoms): 270 s on 16 vCPUs (AMD EPYC).", "LDA levels on a fine mesh in VASP (24 atoms): 216 s on 16 vCPUs (AMD EPYC).", "HSE06 single point in VASP (24 atoms): 719 s on 32 vCPUs (Intel Xeon).", "dielectric-dependent hybrid single point in VASP (24 atoms): 537 s on 32 vCPUs (AMD EPYC)."]}